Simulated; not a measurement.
{"formula": "W", "space_group": "Im-3m", "property": "the elastic constants, and the bulk, shear and Young's moduli", "method": {"name": "small strains, starting from the crystal as relaxed in PBE+D3", "program": "our DFT code", "run_in": "PBE+D3", "as_run": ["Our DFT code strained the relaxed crystal, in PBE+D3."], "in_general": "The cell is strained slightly along each independent direction, its atoms are relaxed, and the elastic constants are read from the stresses, in the ground state's own method and magnetic order. The moduli are Hill's means for a dense polycrystal at 0 K. They say how a perfect crystal gives at first, and nothing of when it yields or breaks. Our DFT code, VASP or ABINIT gives the forces and stresses, and our own scripts fit the constants to them. Outside our DFT code they also relax the atoms, and they correct VASP's stress for its cutoff."}, "notes": ["Our DFT code strained the relaxed crystal, in PBE+D3."], "structure": {"cell": {"a": 3.159}, "sites": [["W", "2a", 0, 0, 0]], "relaxed_in": "PBE+D3", "starting_structure": "a measured one from the Crystallography Open Database"}, "values": {"bulk_modulus_in_GPa": 322, "shear_modulus_in_GPa": 161, "Young's_modulus_in_GPa": 414}, "notes_on_the_results": {"notes": ["Elastic constants in GPa (atoms relaxed under strains of about 2%): C₁₁ = 549, C₁₂ = 208, C₄₄ = 155.", "A polycrystal, by Hill's mean: bulk modulus 322 GPa, shear modulus 161 GPa, Young's modulus 414 GPa, Poisson's ratio 0.29."]}, "run_times": {"this_calculation": ["Our DFT code, PBE+D3 relaxation in a fixed cell for the elastic constants, 2 runs (1 atom, 30×30×30 k-mesh, 1 step): 6 to 14 s each on 4 vCPUs."]}}